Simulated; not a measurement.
{"formula": "HfRhPdCu", "space_group": "Pmmm", "property": "orbital make-up of the electronic states", "method": {"name": "r²SCAN, with Löwdin's projections of the states", "program": "our DFT code", "known_error": "In our tests on 61 crystals, our DFT code and VASP agreed within 0.05 eV on a centre and 1 point on a share nine times in ten, but another choice of orbitals often changes a share by 10 to 60% of itself, and typically moves a centre by 0.1 eV, or by 0.3 for an early metal's d and 0.7 for a metal's p."}, "notes": ["Our DFT code projects the states on free atoms' orbitals, made orthogonal by Löwdin's method, and our own script averages over energy, so counts and shares are approximate.", "A shell's centre is the mean energy of the middle 80% of its filled states, over all its element's atoms, and its marks are the means around their 10% and 90% points. Its count includes its share of the bonds, so a formally empty shell has one too.", "Energies are from the Fermi level, and states are counted down to −12 eV, or −17 for Hf 5d. A shell may have gaps between its marks, so its centre is a mean and needn't be a level. Weight in a distant band can pull a mark far out, and the centre too.", "Densities of states are of both spins, and are converged to about 5%, except beside narrow peaks and in dips. Those at the Fermi level are averaged over about 0.1 eV, so beside a steep edge they take in its tail.", "The rest of the states lies in shells that aren't named, such as most elements' outer s, or in no orbital, as between the atoms. Most metals' empty p shells aren't projected on, so their neighbours' counts and shares take in part of that weight.", "These states are calculated without spin–orbit coupling, which would split Hf 5d."], "values": {"filled_shells": {"Hf 5d": {"electrons_per_atom": 2.9, "centre_eV": -4.04, "lower_mark_eV": -6.1, "upper_mark_eV": -1.6}, "Rh 4d": {"electrons_per_atom": 8.4, "centre_eV": -3.4, "lower_mark_eV": -5.5, "upper_mark_eV": -1.8}, "Pd 4d": {"electrons_per_atom": 9.2, "centre_eV": -4.38, "lower_mark_eV": -5.9, "upper_mark_eV": -2.4}, "Cu 3d": {"electrons_per_atom": 9.7, "centre_eV": -3.62, "lower_mark_eV": -5.1, "upper_mark_eV": -2.4}}, "states_at_the_fermi_level_per_eV_per_atom": 0.17, "mean_states_per_eV_per_atom_in_ranges_from_the_fermi_level": {"−1.5 to 0 eV": 0.18, "−0.3 to 0 eV": 0.088, "0 to 0.3 eV": 0.38, "0 to 1.5 eV": 0.83}, "shares_at_the_fermi_level_percent": {"Hf 5d": 45, "Cu 3d": 9, "Rh 4d": 8, "Pd 4d": 5, "the rest": 34}, "states_at_the_fermi_level_per_eV_per_atom_of_its_element": {"Hf 5d": 0.29, "Rh 4d": 0.053, "Pd 4d": 0.035, "Cu 3d": 0.056}}, "structure": {"cell": {"a": 3.649, "b": 3.918, "c": 4.156}, "sites": [["Hf", "1a", 0, 0, 0], ["Rh", "1f", 0.5, 0.5, 0], ["Pd", "1d", 0.5, 0, 0.5], ["Cu", "1g", 0, 0.5, 0.5]], "relaxed_in": "r²SCAN", "starting_structure": "a calculated one from the Alexandria database"}, "ground_state": {"method": "r²SCAN", "program": "our DFT code", "energy_above_hull_meV_per_atom": 0, "magnetic_order": "none"}, "notes_on_the_results": {"notes": ["Within 1.5 eV of the Fermi level the density of states, per eV and atom and averaged over about 0.1 eV, is highest (1.19) at +1.20 eV. Within 1.5 eV of the Fermi level it is lowest (0.048) at −0.40 eV."]}, "run_times": {"this_property": ["Our DFT code, r²SCAN single point with density of states (4 atoms, 810 k-points, 4,896-point k-mesh for the density of states): 48 s on 4 vCPUs (AMD EPYC)."]}}